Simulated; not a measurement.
{"material": "monolayer phosphorene on ZrSiTe", "family": "contacts to monolayer semiconductors", "design": {"channel": "phosphorene", "contact": "ZrSiTe", "face": null}, "system": "monolayer phosphorene on ZrSiTe", "channel": "phosphorene", "contact": "ZrSiTe", "contact_structure": "ZrSiS type", "contact_face": "(001)", "method": "One unstrained sheet on a slab of the contact, relaxed in r²SCAN+rVV10 by our DFT code, with 0.1 eV of Gaussian smearing, from a structure that the learned potential PET-MAD had chosen and relaxed. The free sheet's HSE06 band edges, with spin–orbit shifts from r²SCAN in VASP, are placed by the electrostatic potential at the sheet's innermost atoms. The values are the cells' weighted mean.", "check_against_measurements": {"summary": "Against published spectra of 18 monolayers on clean conductors (such as those of Bruix et al.), hole barriers were 0.20 eV off (root mean square, and 0.64 at worst), and the change from one channel to another 0.13 eV off, while three monolayer transistors' electron barriers (Xing et al. and Liu et al.) were 0.16 to 0.63 eV under the calculated ones. The change from one contact to another is much less sure: in those spectra it was 0.23 eV off, no better than predicting no change (0.20), and in devices, mostly of thicker flakes that were calculated as one sheet, it was 0.34 eV off against 0.42, a gain that rests on one laboratory's series, with only 5 of 14 large calculated changes measured at half their size or more. One more measured contact gave no result, as its relaxation didn't settle. A later comparison, with one spectrum each of MoSSe, WSSe, PtTe₂, phosphorene, arsenene and PbI₂ (such as that of Sakano et al.), was worse: their hole barriers were 0.38 eV off (0.73 for phosphorene), and a change of channel 0.41 eV, against 0.73 for predicting none. Beyond those, only the dichalcogenides of Mo and W, PtSe₂, InSe and GaSe were compared. The other properties, the metallic compounds and most of the other contacts weren't.", "properties": {"electron barrier": {"bar": "missed, with an error of 0.23 eV in a change of contact in spectra, against 0.20 for predicting no change, though it met the bar in devices and, over all the spectra, for a change of channel", "least_change_taken_as_resolved": "0.45 eV"}, "hole barrier": {"bar": "missed, with an error of 0.23 eV in a change of contact in spectra, against 0.20 for predicting no change, though it met the bar in devices and, over all the spectra, for a change of channel", "least_change_taken_as_resolved": "0.45 eV"}}, "failed": {"a barrier's change between two contacts, against spectra": "an error in a change of 0.23 eV, against a bar of 0.40 and 0.20 for predicting no change, though it beat that against devices"}}, "limits": "This is an ideal, clean and static contact to an undoped sheet, unlike a metal that is evaporated straight onto one. The free sheet's edges are moved rigidly, which leaves out the contact's screening of the gap and the mixing of their states. Barriers read from transistors can be far lower. Only pure Fe, Co and Ni have spin, and no charge density wave is looked for, though a contact's free top layer can relax into one. The sheet can shift one thin slab's work function by up to about 0.3 eV.", "definitions": "The electron barrier is the sheet's conduction edge less the Fermi level, and the hole barrier the Fermi level less its valence edge. The spacing is between the two facing planes of atoms. The work of separation parts the two without letting either relax.", "free_sheet": {"structure": "black phosphorus", "lattice_A": [3.287, 4.587], "ionisation_energy_eV": 5.432, "electron_affinity_eV": 3.915}, "values": {"electron_barrier_eV": 0.971, "hole_barrier_eV": 0.546, "work_function_of_slab_underside_eV": 4.895, "vacuum_level_change_on_adding_sheet_eV": 0.019, "rigid_work_of_separation_J_per_m2": 0.313, "spacing_between_outer_planes_A": 3.472}, "cells": [{"contact_thickness": "1 layer", "contact_strains": [0.0279, -0.028], "area_A2": 135.67, "weight": 1, "values": {"electron_barrier_eV": 0.971, "hole_barrier_eV": 0.546, "work_function_of_slab_underside_eV": 4.895, "vacuum_level_change_on_adding_sheet_eV": 0.019, "rigid_work_of_separation_J_per_m2": 0.313, "spacing_between_outer_planes_A": 3.472}, "largest_force_eV_per_A": 0.005, "structure_from_learned_potential": {"cell_A": [[-6.573, 4.587, 0.0], [-9.86, -13.76, 0.0], [0.0, 0.0, 26.692]], "symbols": ["P", "P", "P", "P", "P", "P", "P", "P", "P", "P", "P", "P", "P", "P", "P", "P", "P", "P", "P", "P", "P", "P", "P", "P", "P", "P", "P", "P", "P", "P", "P", "P", "P", "P", "P", "P", "Te", "Te", "Te", "Te", "Te", "Te", "Te", "Te", "Te", "Te", "Zr", "Zr", "Zr", "Zr", "Zr", "Zr", "Zr", "Zr", "Zr", "Zr", "Si", "Si", "Si", "Si", "Si", "Si", "Si", "Si", "Si", "Si", "Si", "Si", "Si", "Si", "Si", "Si", "Si", "Si", "Si", "Si", "Zr", "Zr", "Zr", "Zr", "Zr", "Zr", "Zr", "Zr", "Zr", "Zr", "Te", "Te", "Te", "Te", "Te", "Te", "Te", "Te", "Te", "Te"], "positions_A": [[-23.82, -14.506, 19.692], [-22.176, -13.047, 19.683], [-22.181, -12.226, 17.601], [-23.82, -10.757, 17.596], [-20.534, -14.512, 19.685], [-18.889, -13.054, 19.683], [-18.892, -12.232, 17.6], [-20.534, -10.764, 17.59], [-20.533, -9.93, 19.67], [-18.889, -8.47, 19.671], [-18.884, -7.631, 17.598], [-20.536, -6.172, 17.602], [-17.247, -14.517, 19.678], [-15.603, -13.057, 19.676], [-15.601, -12.228, 17.597], [-17.251, -10.767, 17.588], [-17.244, -9.927, 19.665], [-15.604, -8.464, 19.659], [-15.598, -7.622, 17.584], [-17.248, -6.161, 17.606], [-17.245, -5.329, 19.685], [-15.602, -3.868, 19.669], [-15.603, -3.037, 17.59], [-17.243, -1.57, 17.61], [-13.958, -9.92, 19.677], [-12.317, -8.458, 19.663], [-12.313, -7.622, 17.584], [-13.957, -6.157, 17.602], [-13.96, -5.329, 19.684], [-12.318, -3.869, 19.673], [-12.319, -3.042, 17.592], [-13.956, -1.569, 17.61], [-10.674, -5.33, 19.692], [-9.031, -3.871, 19.681], [-9.035, -3.05, 17.599], [-10.671, -1.574, 17.601], [-7.231, 0.916, 14.04], [-3.617, 0.457, 14.041], [0.001, -0.002, 14.043], [-7.884, -2.754, 14.027], [-4.271, -3.213, 14.035], [-12.158, -5.964, 14.036], [-8.544, -6.422, 14.029], [-4.928, -6.882, 14.023], [-12.814, -9.633, 14.042], [-9.198, -10.092, 14.04], [-5.748, -1.146, 12.649], [-2.134, -1.605, 12.652], [-5.093, 2.522, 12.65], [-6.406, -4.817, 12.647], [-9.363, -0.687, 12.648], [-10.68, -8.032, 12.65], [-7.066, -8.49, 12.648], [-10.023, -4.361, 12.647], [-11.337, -11.698, 12.65], [-14.295, -7.572, 12.651], [-5.422, 0.689, 10.533], [-1.807, 0.23, 10.534], [-14.625, -9.403, 10.533], [-6.079, -2.98, 10.533], [-2.463, -3.438, 10.533], [-10.353, -6.194, 10.533], [-6.737, -6.652, 10.533], [-9.695, -2.523, 10.533], [-11.01, -9.863, 10.534], [-7.395, -10.322, 10.533], [-7.556, -0.916, 10.521], [-3.94, -1.374, 10.522], [-6.9, 2.753, 10.522], [-8.214, -4.586, 10.521], [-4.598, -5.044, 10.521], [-12.488, -7.798, 10.522], [-8.872, -8.257, 10.522], [-11.83, -4.128, 10.521], [-13.144, -11.466, 10.522], [-9.529, -11.925, 10.522], [-7.231, 0.917, 8.407], [-3.615, 0.459, 8.407], [0.0, 0.0, 8.407], [-7.888, -2.752, 8.407], [-4.273, -3.211, 8.407], [-12.161, -5.962, 8.407], [-8.545, -6.421, 8.407], [-4.93, -6.88, 8.407], [-12.818, -9.632, 8.407], [-9.203, -10.09, 8.407], [-5.752, -1.147, 7.0], [-2.136, -1.605, 7.0], [-5.094, 2.523, 7.0], [-6.409, -4.816, 7.0], [-9.367, -0.688, 7.0], [-10.682, -8.026, 7.0], [-7.066, -8.485, 7.0], [-10.024, -4.357, 7.0], [-11.339, -11.696, 7.0], [-14.297, -7.568, 7.0]]}, "structure_after_dft": {"cell_A": [[-6.573, 4.587, 0.0], [-9.86, -13.76, 0.0], [0.0, 0.0, 26.692]], "symbols": ["P", "P", "P", "P", "P", "P", "P", "P", "P", "P", "P", "P", "P", "P", "P", "P", "P", "P", "P", "P", "P", "P", "P", "P", "P", "P", "P", "P", "P", "P", "P", "P", "P", "P", "P", "P", "Te", "Te", "Te", "Te", "Te", "Te", "Te", "Te", "Te", "Te", "Zr", "Zr", "Zr", "Zr", "Zr", "Zr", "Zr", "Zr", "Zr", "Zr", "Si", "Si", "Si", "Si", "Si", "Si", "Si", "Si", "Si", "Si", "Si", "Si", "Si", "Si", "Si", "Si", "Si", "Si", "Si", "Si", "Zr", "Zr", "Zr", "Zr", "Zr", "Zr", "Zr", "Zr", "Zr", "Zr", "Te", "Te", "Te", "Te", "Te", "Te", "Te", "Te", "Te", "Te"], "positions_A": [[-23.812, -14.509, 19.664], [-22.17, -13.034, 19.656], [-22.18, -12.235, 17.553], [-23.816, -10.75, 17.55], [-20.526, -14.506, 19.662], [-18.881, -13.036, 19.642], [-18.889, -12.242, 17.538], [-20.532, -10.762, 17.527], [-20.524, -9.925, 19.618], [-18.882, -8.456, 19.61], [-18.874, -7.625, 17.518], [-20.534, -6.162, 17.517], [-17.239, -14.509, 19.643], [-15.593, -13.042, 19.627], [-15.594, -12.234, 17.526], [-17.247, -10.764, 17.516], [-17.237, -9.922, 19.604], [-15.598, -8.451, 19.604], [-15.588, -7.608, 17.516], [-17.241, -6.14, 17.526], [-17.242, -5.33, 19.627], [-15.596, -3.863, 19.642], [-15.592, -3.036, 17.549], [-17.227, -1.551, 17.552], [-13.953, -9.917, 19.61], [-12.312, -8.447, 19.617], [-12.303, -7.61, 17.527], [-13.946, -6.131, 17.538], [-13.953, -5.336, 19.643], [-12.308, -3.867, 19.662], [-12.31, -3.046, 17.566], [-13.943, -1.561, 17.565], [-10.665, -5.339, 19.655], [-9.022, -3.865, 19.665], [-9.031, -3.053, 17.566], [-10.664, -1.568, 17.567], [-7.236, 0.914, 14.077], [-3.624, 0.456, 14.077], [-0.0, 0.0, 14.074], [-7.883, -2.753, 14.056], [-4.27, -3.213, 14.068], [-12.162, -5.96, 14.069], [-8.55, -6.42, 14.056], [-4.93, -6.88, 14.051], [-12.81, -9.628, 14.077], [-9.196, -10.086, 14.077], [-5.75, -1.143, 12.69], [-2.136, -1.602, 12.693], [-5.094, 2.524, 12.694], [-6.408, -4.815, 12.685], [-9.364, -0.686, 12.687], [-10.683, -8.03, 12.69], [-7.068, -8.487, 12.687], [-10.025, -4.358, 12.685], [-11.339, -11.697, 12.694], [-14.297, -7.571, 12.693], [-5.423, 0.689, 10.573], [-1.808, 0.23, 10.573], [-14.625, -9.403, 10.573], [-6.078, -2.98, 10.57], [-2.464, -3.439, 10.572], [-10.356, -6.193, 10.571], [-6.739, -6.651, 10.569], [-9.694, -2.522, 10.569], [-11.01, -9.862, 10.573], [-7.396, -10.321, 10.572], [-7.557, -0.916, 10.556], [-3.943, -1.376, 10.558], [-6.902, 2.752, 10.559], [-8.217, -4.586, 10.555], [-4.599, -5.044, 10.555], [-12.49, -7.797, 10.558], [-8.876, -8.257, 10.556], [-11.834, -4.129, 10.555], [-13.146, -11.466, 10.56], [-9.531, -11.925, 10.559], [-7.231, 0.917, 8.437], [-3.615, 0.459, 8.437], [0.0, 0.0, 8.437], [-7.888, -2.752, 8.437], [-4.273, -3.211, 8.437], [-12.161, -5.962, 8.437], [-8.545, -6.421, 8.437], [-4.93, -6.88, 8.437], [-12.818, -9.632, 8.437], [-9.203, -10.09, 8.437], [-5.752, -1.147, 7.056], [-2.136, -1.605, 7.056], [-5.094, 2.523, 7.056], [-6.409, -4.816, 7.056], [-9.367, -0.688, 7.056], [-10.682, -8.026, 7.056], [-7.066, -8.485, 7.056], [-10.024, -4.357, 7.056], [-11.339, -11.696, 7.056], [-14.297, -7.568, 7.056]]}}], "run_times": ["starting structure from the learned potential PET-MAD (96 atoms): 44 s on 16 vCPUs (AMD EPYC).", "r²SCAN+rVV10 relaxation in our DFT code (96 atoms): 314 s on 60 vCPUs (AMD EPYC).", "r²SCAN+rVV10 single point in our DFT code (96 atoms): 71 s on 60 vCPUs (AMD EPYC).", "r²SCAN+rVV10 single points on the whole and its two parts in our DFT code (96 atoms): 58 s on 60 vCPUs (AMD EPYC)."]}